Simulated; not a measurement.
{"formula": "MnVO4", "space_group": "C2/m", "property": "band gap", "method": {"name": "HSE06, without phonons or spin–orbit coupling", "program": "dft", "known_error": "In our tests on 44 magnetic insulators of 3d metals, HSE06 missed the measured gap, mostly an edge of absorption, by 0.7 eV on average, and was usually too wide."}, "notes": ["Whether the gap is direct is judged in the zone of the magnetic cell, which is twice as large as the crystal's primitive cell and folds its bands.", "Excitations within a partly filled d shell can absorb light far below this gap.", "The remaining notes are on the crystal's structure and ground state.", "r²SCAN+U can choose the wrong magnetic order, or give one to a crystal that really has none."], "caution": "The crystal's structure or ground state is in some doubt; see the notes after the results.", "structure": {"cell": {"a": 11.567, "b": 3.694, "c": 6.96, "beta": 106.25}, "sites": [["Mn", "4i", 0.2046, 0, 0.3011], ["V", "4i", 0.1021, 0, 0.7422], ["O", "4i", 0.0507, 0, 0.3485], ["O", "4i", 0.1324, 0, 0.9835], ["O", "4i", 0.2596, 0, 0.6657], ["O", "4i", 0.3696, 0, 0.3002]], "relaxed_in": "r²SCAN+U (U = 1.7 eV on Mn and 1 eV on V)", "starting_structure": "a calculated one from the Alexandria database"}, "values": {"band_gap_eV": 2.84, "gap_type": "indirect", "least_direct_gap_eV": 3.05, "sizes_of_the_largest_moments_within_atomic_spheres_μB": {"Mn": 3.29}}, "ground_state": {"method": "r²SCAN+U", "program": "dft", "energy_above_hull_meV_per_atom": 18, "band_gap_eV": 1.39, "magnetic_order": "antiferromagnetic"}, "notes_on_the_results": {"notes": ["The remaining notes are on the crystal's structure and ground state.", "Another structure of this formula, one from the Materials Project in space group Imma, lies 13 meV per atom below the crystal."]}, "run_times": {"this_property": ["HSE06 single point with band energies (24 atoms, 36 k-points, bands at 4 k-points, spin-polarised): 51 s on 16 vCPUs (Intel Xeon)."]}}